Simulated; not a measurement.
{"formula": "Ti3WAl", "space_group": "C2/m", "property": "plasma frequency and Fermi velocity", "method": {"name": "r²SCAN", "program": "The DFT code and BoltzTraP2 26.3.1", "known_error": "In our tests on 28 metals, its plasma frequencies missed the measured ones by 13% in the median and were mostly too high, most of all in the magnets Fe and FeSn, at 1.7 and 2.6 times the measured."}, "notes": ["BoltzTraP2 interpolated the bands from 2664 irreducible k-points. The sums over the Fermi surface are at 300 K, without spin–orbit coupling. The plasma frequency is Drude's, unscreened. All electrons are taken to have one mean free path λ, which isn't calculated. Correlations that make electrons heavier are left out.", "These are the figures of the magnetic order that is given, and can change much with that order.", "The remaining notes are on the crystal's structure and ground state.", "r²SCAN can give a metal moments that are too large, or that the real one lacks, and can choose the wrong order."], "values": {"plasma_frequency_eV": 2.31, "rms_fermi_velocity_1e5_m_per_s": 2.03, "resistivity_times_mean_free_path_1e-16_ohm_m2": 20.2, "lowest_plasma_frequency_eV": 2.07, "highest_plasma_frequency_eV": 2.44, "resistivity_times_mean_free_path_along_best_axis_1e-16_ohm_m2": 18.0, "resistivity_times_mean_free_path_along_worst_axis_1e-16_ohm_m2": 24.9, "spin_polarisation_of_current_percent": 7}, "structure": {"cell": {"a": 9.765, "b": 4.54, "c": 7.727, "beta": 106.67}, "sites": [["Ti", "4i", 0.055, 0, 0.351], ["Ti", "4i", 0.2524, 0, 0.7593], ["Ti", "4i", 0.4411, 0, 0.14], ["W", "4i", 0.1412, 0, 0.0495], ["Al", "4i", 0.3556, 0, 0.4458]], "relaxed_in": "r²SCAN", "starting_structure": "a calculated one from the Alexandria database"}, "ground_state": {"method": "r²SCAN", "program": "dft", "energy_above_hull_meV_per_atom": 60, "magnetic_order": "ferromagnetic"}, "notes_on_the_results": {"notes": ["The plasma frequency is 2.44 eV at 14° from a, 2.42 along b and 2.07 at 14° from the normal to the ab plane, with a root mean square of 2.31.", "The resistivity times λ is 18.0 × 10⁻¹⁶ Ω m² along b, 19.0 at 9° from a and 24.9 at 9° from the normal to the ab plane, with a harmonic mean of 20.2.", "The mean plasma frequency is 1.69 eV for the majority spin and 1.58 eV for the minority spin, which add in squares. In these sums the two spins have 0.47 and 0.35 states per eV and atom, with root-mean-square velocities of 1.95 and 2.13 × 10⁵ m/s. With one relaxation time, the current's spin polarisation is 7%, in favour of the majority spin."]}, "run_times": {"this_property": ["r²SCAN single point with band energies, 11 runs (10 atoms, 576 k-points, spin-polarised): from 25 s (bands at 134 k-points) to 44 s (bands at 666 k-points) on 16 vCPUs, summing to 6.6 min.", "BoltzTraP2, band interpolation and Boltzmann transport, 4 runs (10 atoms, 15 bands): from 5 s (134 irreducible k-points) to 34 s (2,664 irreducible k-points) on 4 vCPUs (AMD EPYC), summing to 53 s.", "Together these used 1.8 vCPU-hours."]}}